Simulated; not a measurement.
{"formula": "Ba3Sb4", "space_group": "Fdd2", "property": "relaxed structure and formation energy", "method": {"name": "r²SCAN+rVV10", "program": "dft", "known_error": "On compounds with a large volume per atom in our tests, it missed measured formation enthalpies by 0.06 eV per atom and volumes by 1.7% on average. Its competing phases and elements may have used one too. Put on one zero, their energies agreed within 0.13 meV per atom in nine of ten, but about one magnetic run in fifty ended in another state."}, "notes": ["A learned potential took the relaxation's first steps, and DFT finished it. No distortion of lower symmetry was looked for, except any that an order of spins or orbitals brings, so the crystal may be unstable against one.", "The values with spin–orbit coupling rest on a further run, with no atom moved. All the others leave it out.", "The hull is built from a list of measured and predicted phases of these elements, in the same method. Most of those were relaxed by a learned potential and then loosely by DFT, which in a few left the potential's cell as it was.", "A label such as Ba1 counts that element's sites, in the structure's order.", "The formation energy is relative to bcc Ba and rhombohedral Sb.", "Our list of phases has no other structure of this formula, so none was compared.", "Without spin–orbit coupling, a narrow gap in r²SCAN+rVV10 of a compound of Sb, Te, Hg or Tl can be too wide as well as too narrow."], "caution": "Some of these results are doubtful; see the notes after them.", "structure": {"cell": {"a": 16.561, "b": 20.052, "c": 6.666}, "sites": [["Ba", "8a", 0, 0, 0], ["Ba", "16b", 0.0033, 0.1664, 0.47], ["Sb", "16b", 0.0837, 0.3311, 0.4737], ["Sb", "16b", 0.0881, 0.496, 0.0035]], "relaxed_in": "r²SCAN+rVV10", "before_relaxation": {"source": "a calculated one, made by putting other elements into a structure from the Materials Project or the Crystallography Open Database and relaxing it with the learned potential PET-OMat", "space_group": "Fdd2", "cell": {"a": 16.736, "b": 20.227, "c": 6.732}, "sites": [["Ba", "8a", 0, 0, 0], ["Ba", "16b", 0.004, 0.1662, 0.4678], ["Sb", "16b", 0.0824, 0.3317, 0.4723], ["Sb", "16b", 0.0884, 0.4964, 0.0009]]}}, "values": {"formation_energy_eV_per_atom": -1.104, "energy_above_hull_meV_per_atom": 0, "cohesive_energy_eV_per_atom": 3.66, "band_gap_eV": 0.57, "gap_is_direct": false, "least_direct_gap_eV": 0.68, "density_g_per_cm3": 5.4, "volume_Å3_per_atom": 39.53, "magnetic_order": "none", "formation_energy_with_spin_orbit_eV_per_atom": -1.108, "band_gap_with_spin_orbit_eV": 0.49, "least_direct_gap_with_spin_orbit_eV": 0.6, "dimensions_of_bonding": 3, "is_polar": true, "nearest_neighbours_Å": {"Sb–Sb": 2.84, "Ba–Sb": 3.53}, "neighbours": {"Ba1": "8 Sb (2 at 3.53, 2 at 3.62 and 4 at 3.66 Å)", "Ba2": "8 Sb at 3.56 to 3.70 Å", "Sb1": "1 Sb at 2.84 Å and 6 Ba at 3.53 to 3.66 Å", "Sb2": "2 Sb at 2.84 and 2.92 Å (115° apart) and 6 Ba at 3.56 to 3.70 Å"}, "lowest_mixture_of_other_formulas": [{"formula": "Ba2Sb3", "space_group": "P2_1/c", "share_of_atoms": 0.816, "formation_energy_eV_per_atom": -1.057, "structure_is_from": "the Materials Project"}, {"formula": "Ba5Sb4", "space_group": "Cmce", "share_of_atoms": 0.184, "formation_energy_eV_per_atom": -1.316, "structure_is_from": "the Materials Project"}], "energy_above_that_mixture_meV_per_atom": 0}, "notes_on_the_results": {"notes": ["With a gap as narrow as this crystal's, r²SCAN+rVV10 can put the wrong valley lowest, as it does in Ge.", "The relaxed crystal is itself among the listed phases, one built by analogy with a form of Ba₃P₄.", "No moments survive from a start with parallel spins.", "The band gap is indirect, from a point near k = (0, 0, 0.41) to Γ. The least direct gap lies at Γ. Here k is in the reciprocal axes of the conventional cell."]}, "run_times": {"relaxation_and_ground_state": ["The learned potential PET-MAD, first guess at the structure, which DFT may not use (14 atoms): 14 s on 4 vCPUs (AMD EPYC).", "r²SCAN+rVV10 single point, 2 runs (14 atoms, 24 k-points): 23 s and 51 s (spin-polarised) on 4 vCPUs (AMD EPYC).", "r²SCAN+rVV10 relaxation, 2 runs (14 atoms): 19 s (45 k-points, 6 steps) and 22 s (81 k-points, 2 steps) on 16 vCPUs (AMD EPYC).", "r²SCAN+rVV10 single point with band energies, 2 runs (14 atoms, 48 k-points): 24 s (bands at 21 k-points) and 39 s (bands at 60 k-points) on 16 vCPUs (AMD EPYC).", "r²SCAN+rVV10+SOC single point with band energies (14 atoms, 24 k-points, bands at 11 k-points): 36 s on 16 vCPUs (AMD EPYC).", "Together these used 43 vCPU-minutes."]}}